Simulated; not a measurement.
{"formula": "LiZn(CO3)(OH)", "space_group": "Pmn2_1", "property": "vacancy", "of": {"defect": "Li vacancy", "charge": 0}, "method": {"name": "r²SCAN supercell, relaxed in a fixed cell", "program": "dft", "known_error": "In 25 pure metals the vacancy's energy was 0.3 eV from the measured one on average and up to 1.1 eV off, and five vacancies other than O's in compounds with a gap were 0.2 to 1.1 eV too low; no alloy or metallic compound was checked, and of magnetic compounds only two oxides, whose O vacancies were 0.3 and 0.9 eV too high."}, "notes": ["It is in a supercell of 96 atoms that repeats every 10.6 Å.", "In the compound the chemical potential of Li is at most its element's, and wherever it is lower, the vacancy costs less by as much.", "Only the neutral defect was calculated, though in a crystal with a gap a charged one may cost less.", "The remaining notes are on the crystal's structure and ground state.", "The gap in r²SCAN is typically 20 to 30% too narrow, by our tests."], "caution": "Some of these results are doubtful; see the notes after them.", "values": {"formation_energy_with_its_atom_put_in_its_element_eV": 5.43, "the_same_with_no_atom_moved_eV": 5.74, "element_as": "bcc Li (space group Im-3m)", "change_of_net_moment_muB": 1.0}, "structure": {"cell": {"a": 3.305, "b": 5.292, "c": 9.531}, "sites": [["Li", "2a", 0, 0.1668, 0], ["Zn", "2a", 0, 0.4295, 0.338], ["H", "2a", 0, 0.6283, 0.029], ["C", "2a", 0, 0.9413, 0.2715], ["O", "2a", 0, 0.1485, 0.1996], ["O", "2a", 0, 0.5258, 0.9436], ["O", "2a", 0, 0.728, 0.2079], ["O", "2a", 0, 0.9549, 0.4061]], "relaxed_in": "r²SCAN", "starting_structure": "a calculated one from the Open Quantum Materials Database"}, "ground_state": {"method": "r²SCAN", "program": "dft", "energy_above_hull_meV_per_atom": 0, "magnetic_order": "none"}, "notes_on_the_results": {"notes": ["Relaxing moves the nearest atoms: 4 O by 0.02 to 0.31 Å outwards.", "The crystal's gap in r²SCAN is 4.51 eV, and the vacancy leaves 1.0 empty states about 0.1 eV above the valence band.", "Many real oxides, nitrides and halides trap a hole on one or two anions beside a cation's vacancy, and a functional without exact exchange tends to spread it. So such a vacancy's empty levels may lie much deeper in the gap, and nothing here shows that it is a shallow acceptor.", "A learned potential (PET-OMat) gave DFT its first guess. It also pushed the atoms around this vacancy to look for other minima, and the lowest that it reached in that way led DFT to a higher form. From the undistorted crystal, DFT reached the same energy. Also relaxed: the same site from a pushed guess, 0.24 eV higher (its largest move is Li's 1.42 Å and its shortest new contact is Li–O at 2.17 Å)."]}, "run_times": {"this_property": ["The learned potential PET-OMat, relaxations of a supercell with a vacancy (95 atoms, 1 defect position): 2.1 min on 16 vCPUs (Intel Xeon).", "r²SCAN relaxation in a fixed cell, 7 runs (9 k-points): from 30 s (96 atoms, 5 steps) to 56 s (95 atoms, spin-polarised, 4 steps) on 16 vCPUs (AMD EPYC), summing to 5.0 min.", "r²SCAN single point, 8 runs (95 atoms, spin-polarised): from 33 s (9 k-points) to 68 s (3×3×3 k-mesh) on 16 vCPUs (AMD EPYC), summing to 5.7 min.", "r²SCAN single point, 2 runs (16 atoms): 10 s (54 k-points) and 18 s (162 k-points) on 4 vCPUs (AMD EPYC).", "Together these used 3.4 vCPU-hours.", "Its runs, timed or not, include those on the perfect crystal, but not any shared ones behind its element's energy."]}}